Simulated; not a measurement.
{"formula": "BaAgAl", "space_group": "C2/m", "property": "relaxed structure and formation energy", "method": {"name": "r²SCAN", "program": "dft", "known_error": "On alloys and other crystals with few anions or none in our tests, it missed measured formation enthalpies by 0.05 eV per atom and volumes by 1.5% on average. Its competing phases and elements may have used any of our builds. Put on one zero, their energies agreed within 0.13 meV per atom in nine of ten, but about one magnetic run in fifty ended in another state."}, "notes": ["A learned potential took the relaxation's first steps, and DFT finished it. No distortion of lower symmetry was looked for, except any that an order of spins or orbitals brings, so the crystal may be unstable against one.", "The hull is built from a list of measured and predicted phases of these elements, in the same method. Most of those were relaxed by a learned potential and then loosely by DFT, which in a few left the potential's cell as it was.", "In our tests the cohesive energies of 22 transition metals missed by 0.4 eV per atom on average, and a compound carries its elements' errors in proportion.", "The states at the Fermi level are averaged over about 0.1 eV.", "The formation energy is relative to bcc Ba, fcc Ag and fcc Al.", "Our list of phases has no other structure of this formula, so none was compared."], "structure": {"cell": {"a": 12.015, "b": 4.563, "c": 7.203, "beta": 117.26}, "sites": [["Ba", "4i", 0.0903, 0, 0.3033], ["Ag", "4i", 0.3821, 0, 0.3029], ["Al", "4i", 0.2457, 0, 0.8921]], "relaxed_in": "r²SCAN", "before_relaxation": {"source": "a calculated one from the Alexandria database", "space_group": "C2/m", "cell": {"a": 12.197, "b": 4.482, "c": 7.686, "beta": 122.55}, "sites": [["Ba", "4i", 0.0774, 0, 0.2948], ["Ag", "4i", 0.3667, 0, 0.3042], ["Al", "4i", 0.2694, 0, 0.8985]]}}, "values": {"formation_energy_eV_per_atom": -0.251, "energy_above_hull_meV_per_atom": 47, "cohesive_energy_eV_per_atom": 3.08, "band_gap_eV": 0.0, "states_at_fermi_level_per_eV_per_atom": 0.61, "unenhanced_sommerfeld_coefficient_mJ_per_K2_per_mol_of_atoms": 1.44, "density_g_per_cm3": 5.15, "volume_Å3_per_atom": 29.26, "magnetic_order": "none", "dimensions_of_bonding": 3, "is_polar": false, "nearest_neighbours_Å": {"Ag–Al": 2.65, "Ba–Ag": 3.38}, "neighbours": {"Ba": "5 Ag (2 at 3.38, 1 at 3.51 and 2 at 3.54 Å), 5 Al at 3.62 to 4.16 Å and 4 Ba (1 at 3.89, 2 at 4.24 and 1 at 4.29 Å)", "Ag": "3 Al (1 at 2.65 and 2 at 2.75 Å), 1 Ag at 2.95 Å and 5 Ba (2 at 3.38, 1 at 3.51 and 2 at 3.54 Å)", "Al": "3 Ag (1 at 2.65 and 2 at 2.75 Å), 2 Al at 2.74 Å and 4 Ba (1 at 3.62, 2 at 3.69 and 1 at 3.77 Å)"}, "lowest_mixture_of_other_formulas": [{"formula": "Ba7Al10", "space_group": "R-3m", "share_of_atoms": 0.425, "formation_energy_eV_per_atom": -0.299, "structure_is_from": "the Materials Project"}, {"formula": "BaAg2", "space_group": "P6/mmm", "share_of_atoms": 0.375, "formation_energy_eV_per_atom": -0.291, "structure_is_from": "the Materials Project"}, {"formula": "Ba2Ag5Al5", "space_group": "Amm2", "share_of_atoms": 0.2, "formation_energy_eV_per_atom": -0.306, "structure_is_from": "the Materials Project"}], "energy_above_that_mixture_meV_per_atom": 47}, "notes_on_the_results": {"notes": ["Without a learned potential's first steps, DFT ends in a similar structure, which isn't clearly lower.", "The BaAg₂ in the mixture lies 7 meV per atom below a measured form, which is in space group Imma (COD 2009180).", "No lower state came from starting with parallel spins. The first, coarse run had moments, which died in the relaxation."]}, "run_times": {"relaxation_and_ground_state": ["The learned potential PET-MAD, first guess at the structure, which DFT may not use (6 atoms): 14 s on 4 vCPUs (Intel Xeon).", "r²SCAN single point, 10 runs (6 atoms): from 9 s (200 k-points, light settings) to 22 s (200 k-points, spin-polarised, light settings) on 4 vCPUs (AMD EPYC), summing to 2.7 min.", "r²SCAN relaxation, 2 runs (6 atoms): 10 s (225 k-points, 6 steps) and 18 s (240 k-points, spin-polarised, 5 steps) on 16 vCPUs (AMD EPYC).", "r²SCAN relaxation (6 atoms, 100 k-points, 8 steps): 21 s on 4 vCPUs (AMD EPYC).", "r²SCAN single point with band energies (6 atoms, 288 k-points, bands at 314 k-points): 11 s on 16 vCPUs (AMD EPYC).", "Together these used 24 vCPU-minutes."]}}